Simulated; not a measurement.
{"material": "amorphous Ti₅₉Ba₄₁ oxide", "nominal_atomic_percent": {"Ba": 15.83, "O": 61.39, "Ti": 22.78}, "how_its_cells_were_made": "The learned potential PET-MAD-S 1.6 cooled 6 melts of about 101 atoms (starting temperature 3600 to 4300 K) at 80 to 94 K/ps, with its pressure corrected to DFT's, to 45% of their starting temperature, and then to 300 K in a few ps. VASP, in r²SCAN+rVV10 without spin, then relaxed each glass's atoms and volume at 0 K. Springs kept the hot anions from pairing. So fast a quench leaves more disorder than a real glass has, and the composition may really crystallise or unmix.", "cell": "Number 2 of 6. One cell's values scatter about the glass's.", "atoms_in_the_cell": {"Ba": 16, "O": 62, "Ti": 23}, "structure": {"method": "A learned potential's quench, last relaxed in r²SCAN+rVV10 by our DFT code.", "cubic_cell_side_angstrom": 11.545, "positions_angstrom": {"Ba": [[7.07, 1.19, 2.22], [5.51, 3.15, 5.64], [5.7, 7.61, 7.58], [3.87, 11.19, 4.96], [1.23, 5.12, 0.86], [1.35, 10.61, 9.98], [5.46, 11.11, 8.95], [9.55, 8.77, 2.94], [9.54, 9.45, 7.8], [3.1, 2.12, 0.41], [2.02, 7.9, 3.42], [6.59, 6.51, 4.21], [10.02, 4.55, 3.29], [6.28, 3.57, 9.77], [11.42, 0.56, 1.9], [4.36, 7.33, 11.11]], "O": [[5.64, 2.76, 0.71], [0.31, 9.94, 3.43], [2.9, 7.14, 8.43], [3.29, 1.97, 3.87], [7.07, 11.04, 11.39], [2.78, 4.77, 4.25], [7.6, 1.28, 9.29], [10.84, 8.62, 5.65], [10.13, 3.85, 8.58], [5.02, 11.0, 2.11], [9.24, 6.77, 4.57], [11.06, 9.72, 0.58], [9.41, 6.86, 7.34], [9.09, 10.17, 10.2], [8.99, 7.92, 0.1], [6.3, 0.61, 4.92], [0.21, 0.75, 4.87], [0.47, 6.08, 4.85], [1.86, 9.57, 5.53], [0.73, 1.47, 10.99], [2.88, 7.08, 5.84], [10.06, 1.19, 9.35], [9.5, 10.84, 4.79], [6.66, 8.65, 9.78], [7.06, 9.69, 6.47], [9.17, 1.12, 0.58], [5.06, 8.61, 4.0], [3.95, 9.94, 10.78], [6.23, 5.63, 0.46], [4.95, 1.94, 7.83], [3.69, 4.74, 1.33], [3.78, 8.66, 1.69], [3.8, 9.54, 7.41], [6.67, 8.41, 1.15], [10.85, 6.65, 10.02], [7.81, 3.26, 7.38], [0.71, 5.51, 7.45], [3.22, 0.79, 9.54], [8.25, 6.32, 2.37], [0.91, 3.12, 2.56], [4.97, 5.65, 9.11], [6.11, 4.17, 3.22], [0.95, 2.5, 8.27], [9.26, 2.04, 3.85], [7.29, 10.05, 3.45], [11.11, 3.9, 10.88], [8.45, 0.61, 6.59], [9.94, 4.7, 6.07], [11.37, 7.13, 1.65], [2.55, 1.14, 6.71], [3.25, 4.47, 7.01], [0.97, 3.38, 5.67], [10.44, 2.11, 6.7], [1.27, 8.03, 10.82], [3.47, 3.45, 9.61], [0.14, 11.15, 7.16], [0.86, 8.55, 8.14], [6.95, 5.58, 6.51], [2.2, 11.26, 1.1], [2.0, 5.56, 10.05], [8.18, 5.39, 9.2], [8.98, 5.07, 0.17]], "Ti": [[10.48, 6.78, 5.79], [3.32, 5.12, 8.75], [3.67, 10.3, 0.95], [11.32, 3.97, 7.07], [11.03, 8.05, 0.14], [7.62, 9.28, 11.11], [3.25, 2.06, 8.33], [1.97, 3.1, 4.03], [0.17, 10.2, 5.16], [8.79, 1.86, 7.91], [0.75, 1.21, 6.72], [8.65, 0.38, 10.62], [1.12, 7.04, 9.29], [7.5, 10.87, 5.23], [7.9, 6.45, 0.71], [2.43, 8.5, 7.06], [2.05, 5.44, 5.81], [9.84, 5.11, 10.1], [5.78, 9.34, 2.58], [8.47, 5.17, 7.36], [11.38, 2.41, 9.84], [9.85, 1.09, 5.18], [5.41, 4.34, 1.55]]}}, "density": {"method": "The volume that VASP's r²SCAN+rVV10 gave after the learned potential's quench.", "known_error": "It was 4% from the measured density (root mean square) in 45 oxide glasses and dense films.", "g_per_cm3": 4.63}, "thermal_conductivity": {"method": "Calculated by the harmonic theory of Allen and Feldman, in r²SCAN+rVV10 without spin, by our plane-wave PAW DFT code. That relaxed the cell's atoms again at its volume, to 0.003 eV/Å, and found its force constants by perturbation theory, at 500 eV and Γ. They were interpolated to 4×4×4 wavevectors, with the long-ranged forces of the Born charges. A mode's diffusivity sums its couplings to the others by the heat flux, and we gave that sum's delta function a Gaussian's standard deviation of 0.96 meV, which is four spacings of the lower half of the modes. The modes have Bose–Einstein statistics, and the structure is frozen at every temperature. Anharmonicity, the long free paths of sound waves, any electrons' heat and a film's interfaces are left out.", "known_error": "It usually reads low, and it failed its check on films. For about 55 bulk oxide glasses at room temperature, it gave a median 0.8 of the measured value, and 0.65 to 1.1 for eight in ten. About a quarter of those were measured as diffusivities, which we multiplied by our own heat capacities. For 19 oxide and nitride films the median was 0.8 too, but that range was 0.5 to 1.6, and it predicted the changes between one laboratory's films no better than assuming none. In–Zn and In–Ga–Zn oxides read 0.45 to 0.75, and no oxide of Hf or Zr could be checked. Other temperatures are nearly unchecked, and the cold values can be much lower still, as Si₃N₄'s was at 100 K.", "cautions": ["Some of these results are doubtful; see the notes after them."], "at_300_k_w_per_m_k": 0.585, "along_x_y_and_z_at_300_k_w_per_m_k": [0.534, 0.642, 0.58], "by_temperature_w_per_m_k": {"100 K": 0.34, "150 K": 0.432, "200 K": 0.499, "250 K": 0.548, "300 K": 0.585, "400 K": 0.634, "500 K": 0.662, "600 K": 0.679}, "notes_on_the_results": {"cautions": ["In this cell, some interpolated modes away from Γ are imaginary, and are left out."]}}, "dielectric_response": {"method": "Perturbation theory in r²SCAN+rVV10 by our DFT code, on a shifted 2×2×2 mesh, with the ions' part from the harmonic modes at Γ. One soft mode can dominate that part in a cell.", "known_error": "These weren't themselves checked against measurements. In 356 oxide cells both constants were a median 2% above those of a method in VASP, whose static constant erred by about 25% against measured oxides. That one was 1.6 to 1.8 times too high for five of nine films with much La or Zr, and only 0.4 to 0.6 of the four highest measured constants, those of Nb₂O₅, SrTa₂O₆, LaLuO₃ and a bismuth borate.", "electronic_dielectric_constant": 3.96, "static_dielectric_constant": 16.9, "mean_born_charges_e": {"Ba": 2.87, "O": -2.27, "Ti": 4.12}}, "run_times": ["r²SCAN+rVV10 relaxation, perturbation theory with a field and Allen–Feldman sums in our DFT code (101 atoms): 687 s on 16 vCPUs (AMD EPYC)."]}